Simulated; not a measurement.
{"formula": "Ag5Cu3F12", "space_group": "P-62m", "property": "magnetic ground state among collinear orders", "method": {"name": "r²SCAN", "program": "dft", "known_error": "On oxides and halides that come out as metals without a U in our tests, it told rightly whether a magnet has a net moment or is an antiferromagnet in 25 of 44, and gave moments to 32 of 38 that have no magnetic order. Its competing phases and elements may have used one too. Put on one zero, their energies agreed within 0.13 meV per atom in nine of ten, but about one magnetic run in fifty ended in another state."}, "notes": ["The moments are spins alone, and a site's is that within a sphere whose radius is about 0.4 of its atom's shortest bond.", "A label such as F1 counts that element's sites, in the structure's order.", "Without a U, r²SCAN can turn an insulating oxide or halide with moments into a metal.", "r²SCAN can give a metal moments that are too large, or that the real one lacks, and can choose the wrong order."], "caution": "Some of these results are doubtful; see the notes after them.", "structure": {"cell": {"a": 9.843, "c": 3.144}, "sites": [["Ag", "2c", "1/3", "2/3", 0], ["Ag", "3f", 0.2786, 0, 0], ["Cu", "3g", 0.6598, 0, 0.5], ["F", "3f", 0.53, 0, 0], ["F", "3f", 0.7936, 0, 0], ["F", "6k", 0.2201, 0.777, 0.5]], "relaxed_in": "r²SCAN", "starting_structure": "a calculated one from the Alexandria database"}, "values": {"magnetic_order": "ferromagnetic", "kind_of_order_is_decided_in_this_method": false, "net_moment_μB_per_formula_unit": 4.0, "magnetisation_T": 0.18, "site_moments_μB": {"Cu": 0.91, "F1": 0.11, "F2": 0.1, "F3": 0.08}, "spin_polarisation_at_fermi_level_percent": -100, "whole_band_gap_of_the_insulating_spin_eV": 1.98, "list_of_orders": [{"order": "spins opposed in none of the Cu–Cu pairs at 3.14 Å, 1/3 at 5.63 Å and 2/3 at 5.80 Å", "energy_meV_per_magnetic_atom": -0.1}, {"order": "spins opposed in none of the Cu–Cu pairs at 3.14 Å, 2/3 at 5.63 Å and 2/3 at 5.80 Å", "energy_meV_per_magnetic_atom": 0.0}, {"order": "parallel spins", "energy_meV_per_magnetic_atom": 0}, {"order": "spins opposed in none of the Cu–Cu pairs at 3.14 Å, 2/3 at 5.63 Å and none at 5.80 Å", "energy_meV_per_magnetic_atom": 0.1}, {"order": "spins opposed in all of the Cu–Cu pairs at 3.14 Å, 2/3 at 5.63 Å and 2/3 at 5.80 Å", "energy_meV_per_magnetic_atom": 43}]}, "ground_state": {"method": "r²SCAN", "program": "dft", "energy_above_hull_meV_per_atom": 8}, "notes_on_the_results": {"notes": ["By their coarse meshes of k-points, the list's energies can be several meV off.", "The polarisation is averaged over about 0.1 eV, and is negative since it favours the minority spin.", "The magnetic order is undecided, since the lowest states are too close to rank with confidence. One of them has opposed spins and no net moment, and the values are for another.", "No state is clearly lower than this one, of those found from 14 collinear starts. The list's distances and energies, per Cu, are from rougher runs with fewer k-points, on the structure relaxed from parallel spins. With the full k-points, and relaxed only where that promised a gain, the best other state lies 0.1 meV per Cu lower. That is so slight that parallel spins are shown by convention. The best other state turns over less often than the simplest orders do, as with two layers up and two down. Against parallel spins, one of the simplest lies at +40 meV per Cu with the full k-points, and any that had only a rougher run may lie lower. The list leaves out further states, from +25 up.", "It is a half-metal, with its gap in the majority spin."]}}